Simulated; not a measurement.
{"material": "amorphous SiO₂/largely crystalline HfO₂ with an oxide layer of 50% Mo and 50% Ta", "family": "dipole layers between amorphous silica and largely crystalline hafnia", "design": {"dopant": "Mo", "codopant": "Ta", "share": 50}, "added_cations_1e14_per_cm2": {"Mo": 3.63, "Ta": 3.63}, "method": "Learned potentials made this structure. NEP89 quenched the two films, and PET-MAD relaxed them, and then, with every mass set to 25 u, melted the middle of the stack at 5000 K, held it at 3200 K for 4.5 ps, cooled it to 1400 K in 9 ps and then to 100 K, and relaxed it. r²SCAN at 500 eV (PAW, Γ point, dipole correction) then relaxed it for up to 12 steps, towards 0.12 eV/Å. Atoms tagged 0 stayed where the potentials put them, and those tagged 2 moved as one body. The undoped stacks' and crystalline oxides' values were calculated beforehand in the DFT code, with the same PAW files. A threshold shift is the vacuum step of a blank, which is the same stack with a layer of HfO₂, less this stack's.", "check_against_measurements": "This method missed its check: for six elements, differences between mean shifts were 0.32 V off, where 0.25 was allowed and predicting no change gives 0.44. That supports a large change's direction, and not its size. The other quantities are unchecked. No measured shift was compared for Mo.", "limits": "There is no silicon channel, gate metal or fixed charge, and the layer was put at the interface by hand. The potentials have no explicit long-range electrostatics. PET-MAD's energies favour large dipoles more than r²SCAN's do, so it probably exaggerates differences between layers. The slab's free faces can set its gap. The melt's height is fixed by an assumed volume for each oxide, which the added thickness mostly repeats.", "note": "This is one small glass. Its step scatters from glass to glass by 0.6 to 1.2 V, depending on the layer, so only the mean of many is a prediction. A state's shares are as the DFT code divides it among the atoms, and another division would give other shares.", "zero_of_the_shifts": "The blank only adds HfO₂ to HfO₂, which should shift nothing, yet its vacuum step lies 0.26 ± 0.05 V from that of the stack with no layer, for an unknown cause. So the zero of these shifts is unsure by about that much, and those from the blank were mostly more negative than the measured ones.", "threshold_shift_of_all_cells_V": {"mean": -0.344, "standard_error": 0.074, "cells": 125, "mean_from_the_stack_with_no_layer": -0.078}, "r2SCAN": {"vacuum_step_hafnia_less_silica_eV": -0.964, "slab_gap_eV": 2.663, "highest_filled_state_shares": {"O": 0.96, "Si": 0.0, "Hf": 0.04, "Ta": 0.0, "Mo": 0.0}, "lowest_empty_state_shares": {"O": 0.37, "Si": 0.0, "Hf": 0.06, "Ta": 0.03, "Mo": 0.53}, "threshold_shift_V": 0.168, "largest_force_left_eV_per_angstrom": 0.053, "dopants": {"Mo": {"effective_coordination_number": 4.13, "oxygen_bond_angstrom": 1.789, "share_of_its_oxygens_on_Si": 0.06, "share_of_its_oxygens_on_Hf": 0.61}, "Ta": {"effective_coordination_number": 4.76, "oxygen_bond_angstrom": 1.907, "share_of_its_oxygens_on_Si": 0.25, "share_of_its_oxygens_on_Hf": 0.55}}, "Si_O_Si_bridges": 43, "oxygens_on_one_Si": 10, "O_O_bonds": 0}, "structure_from_the_learned_potentials": {"cell_angstrom": [10.5, 10.5, 30.0], "elements": "O Si O O Si O O O Si O O O Si Si O O Si O O Si Si Si O O O O O O O Si Si O O Si O Si Si O Si O O O O O O O Si O O Si O Si O Si O Si O O O Si O O O Si O O Si Si O O O O O O Hf O O Hf O Hf O Hf O O Hf O O O O O O Hf O O Hf Hf O O Hf O Hf O O O O O O Hf Hf Hf O Hf O Hf Hf O Hf O O O O Hf O O O Hf Hf O O Hf O O O Hf O O Hf O O O Hf O O O Ta O O O O O O O O O O O O O O Ta O Mo O Ta O Mo O Ta O O Mo Mo O O", "tags": "111010011110011110000000011011011100110100001000111110100110100100001011222122221211212122112121111122112111112221121122112212211222121112221221111111111111111111111111111111", "positions_angstrom": [[1.723, 7.223, 13.282], [2.108, 8.206, 14.55], [5.981, 6.14, 9.014], [5.727, 4.44, 7.204], [5.734, 8.258, 11.066], [9.86, 3.636, 5.804], [4.069, 10.345, 7.543], [7.198, 8.087, 10.326], [2.374, 2.201, 12.733], [6.883, 3.706, 9.496], [9.644, 0.476, 12.575], [3.89, 1.062, 5.2], [5.192, 7.603, 5.988], [7.311, 2.115, 9.349], [0.943, 4.557, 9.56], [3.235, 5.751, 8.926], [1.644, 5.959, 9.111], [2.062, 2.992, 5.553], [9.553, 6.292, 5.962], [6.739, 4.906, 8.361], [4.602, 10.347, 5.997], [10.162, 10.208, 6.43], [0.714, 2.523, 7.74], [4.682, 3.587, 5.116], [3.867, 2.398, 7.459], [6.733, 5.959, 15.468], [3.203, 0.832, 12.432], [0.279, 1.008, 5.633], [8.746, 2.157, 8.536], [8.387, 8.634, 9.318], [3.622, 2.554, 5.839], [1.457, 6.973, 10.421], [5.481, 1.767, 11.757], [9.275, 0.517, 11.032], [6.201, 0.14, 6.165], [4.479, 6.776, 8.832], [3.993, 4.83, 12.94], [0.058, 1.301, 10.29], [4.22, 1.172, 8.485], [3.591, 0.961, 9.937], [7.399, 4.626, 5.228], [4.439, 8.884, 5.29], [8.222, 4.952, 7.675], [5.248, 6.187, 5.193], [5.89, 1.415, 8.835], [1.017, 6.368, 7.669], [5.783, 4.693, 5.611], [9.318, 7.638, 8.298], [4.163, 5.692, 14.238], [1.794, 6.41, 11.924], [5.266, 9.804, 11.345], [4.387, 0.633, 11.341], [1.313, 9.512, 13.955], [8.778, 4.847, 6.128], [7.863, 1.316, 10.711], [7.301, 9.563, 6.668], [8.658, 9.953, 5.889], [1.798, 2.853, 11.36], [5.698, 7.521, 12.501], [10.303, 7.266, 7.053], [9.655, 3.553, 11.405], [10.142, 0.188, 7.984], [4.367, 7.405, 7.358], [0.668, 3.925, 11.007], [7.586, 9.566, 8.27], [0.325, 8.695, 6.4], [10.347, 1.604, 8.751], [0.586, 2.57, 6.125], [0.708, 5.182, 12.118], [6.732, 8.081, 6.265], [9.271, 9.536, 10.339], [4.509, 7.813, 10.061], [8.736, 9.499, 22.87], [5.237, 6.776, 23.069], [1.738, 8.251, 24.455], [4.863, 4.976, 18.962], [3.479, 1.855, 24.878], [10.483, 0.414, 23.348], [5.23, 4.247, 22.872], [10.484, 5.663, 23.355], [1.481, 7.881, 16.013], [5.239, 8.25, 24.459], [3.94, 3.69, 16.911], [9.234, 5.113, 16.6], [6.985, 0.412, 23.356], [1.693, 7.937, 20.469], [6.982, 1.852, 24.884], [1.821, 5.166, 16.902], [10.487, 9.546, 24.822], [1.735, 6.776, 23.067], [0.047, 10.429, 21.303], [8.684, 2.819, 20.747], [1.733, 1.527, 23.063], [1.583, 4.148, 19.575], [8.731, 2.999, 24.46], [1.884, 2.526, 20.804], [6.926, 5.563, 21.125], [10.352, 5.817, 21.288], [8.706, 9.931, 20.699], [3.695, 8.436, 14.605], [1.731, 2.998, 24.456], [6.99, 9.546, 24.832], [9.049, 4.227, 19.429], [6.802, 3.649, 17.15], [3.486, 7.106, 24.878], [10.348, 2.655, 17.488], [3.22, 0.662, 21.228], [5.235, 1.215, 20.603], [0.205, 4.457, 17.969], [1.78, 9.857, 20.433], [10.483, 1.851, 24.88], [3.484, 5.663, 23.354], [8.736, 6.777, 23.068], [1.344, 7.891, 18.011], [5.248, 2.219, 16.638], [8.734, 1.529, 23.066], [10.342, 0.775, 18.012], [0.017, 2.683, 21.376], [3.489, 9.548, 24.83], [10.488, 7.104, 24.883], [4.997, 9.86, 19.883], [8.698, 6.229, 20.115], [5.242, 9.497, 22.874], [5.235, 1.525, 23.07], [6.535, 2.978, 20.668], [8.738, 8.25, 24.456], [6.984, 5.662, 23.357], [8.866, 10.158, 14.852], [8.683, 9.909, 17.455], [3.484, 0.413, 23.353], [6.974, 4.294, 24.833], [1.741, 9.498, 22.869], [8.39, 8.137, 20.165], [5.231, 3.0, 24.458], [7.065, 0.455, 21.277], [0.013, 6.46, 18.777], [1.742, 6.002, 20.576], [8.725, 4.249, 22.875], [6.988, 7.102, 24.884], [1.731, 4.247, 22.873], [5.324, 7.323, 14.443], [10.476, 4.294, 24.829], [3.48, 4.298, 24.83], [6.034, 9.212, 17.312], [6.218, 2.926, 13.013], [3.198, 5.614, 11.772], [2.853, 9.249, 18.39], [5.521, 4.518, 12.372], [2.751, 6.509, 18.795], [0.45, 0.439, 16.134], [7.455, 6.251, 18.345], [0.324, 9.42, 18.859], [6.837, 0.984, 16.017], [5.302, 1.433, 18.579], [1.208, 1.848, 13.774], [3.615, 5.562, 21.269], [6.818, 8.592, 15.022], [8.026, 3.152, 13.426], [4.395, 6.544, 16.606], [4.579, 10.047, 18.052], [1.466, 1.222, 19.347], [9.413, 4.432, 13.155], [8.908, 1.192, 19.547], [5.252, 4.502, 20.712], [8.707, 5.965, 13.245], [3.549, 5.357, 17.498], [3.344, 3.379, 13.271], [0.129, 0.349, 14.295], [4.058, 0.668, 16.558], [5.503, 2.679, 14.626], [7.54, 9.882, 16.079], [7.501, 5.253, 16.884], [3.99, 2.976, 20.736], [10.437, 4.192, 14.47]]}, "structure_after_r2SCAN": {"cell_angstrom": [10.5, 10.5, 30.0], "elements": "O Si O O Si O O O Si O O O Si Si O O Si O O Si Si Si O O O O O O O Si Si O O Si O Si Si O Si O O O O O O O Si O O Si O Si O Si O Si O O O Si O O O Si O O Si Si O O O O O O Hf O O Hf O Hf O Hf O O Hf O O O O O O Hf O O Hf Hf O O Hf O Hf O O O O O O Hf Hf Hf O Hf O Hf Hf O Hf O O O O Hf O O O Hf Hf O O Hf O O O Hf O O Hf O O O Hf O O O Ta O O O O O O O O O O O O O O Ta O Mo O Ta O Mo O Ta O O Mo Mo O O", "tags": "111010011110011110000000011011011100110100001000111110100110100100001011222122221211212122112121111122112111112221121122112212211222121112221221111111111111111111111111111111", "positions_angstrom": [[1.565, 7.405, 13.258], [1.993, 8.435, 14.486], [5.979, 6.138, 9.016], [5.727, 4.44, 7.204], [5.702, 8.348, 11.053], [9.86, 3.636, 5.804], [4.069, 10.345, 7.543], [7.17, 8.141, 10.327], [2.344, 2.37, 12.733], [6.878, 3.703, 9.49], [9.575, 0.553, 12.556], [3.89, 1.062, 5.2], [5.192, 7.603, 5.988], [7.303, 2.112, 9.328], [0.9, 4.631, 9.55], [3.226, 5.771, 8.959], [1.635, 6.012, 9.121], [2.062, 2.992, 5.553], [9.553, 6.292, 5.962], [6.739, 4.906, 8.361], [4.602, 10.347, 5.997], [10.162, 10.208, 6.43], [0.714, 2.523, 7.74], [4.682, 3.587, 5.116], [3.867, 2.398, 7.459], [6.662, 6.26, 15.436], [3.193, 1.006, 12.459], [0.279, 1.008, 5.633], [8.743, 2.155, 8.522], [8.383, 8.64, 9.321], [3.622, 2.554, 5.839], [1.418, 7.062, 10.392], [5.454, 1.886, 11.674], [9.255, 0.531, 11.01], [6.201, 0.14, 6.165], [4.479, 6.776, 8.832], [3.957, 5.015, 12.978], [0.052, 1.313, 10.291], [4.22, 1.172, 8.485], [3.554, 1.009, 9.925], [7.399, 4.626, 5.228], [4.439, 8.884, 5.29], [8.222, 4.952, 7.675], [5.248, 6.187, 5.193], [5.884, 1.414, 8.819], [1.017, 6.368, 7.669], [5.783, 4.693, 5.611], [9.318, 7.638, 8.298], [4.164, 5.881, 14.268], [1.727, 6.555, 11.926], [5.195, 9.888, 11.331], [4.347, 0.74, 11.341], [1.186, 9.738, 13.911], [8.778, 4.847, 6.128], [7.841, 1.308, 10.681], [7.301, 9.563, 6.668], [8.658, 9.953, 5.889], [1.807, 2.967, 11.32], [5.682, 7.655, 12.506], [10.303, 7.266, 7.053], [9.648, 3.615, 11.397], [10.142, 0.188, 7.984], [4.367, 7.405, 7.358], [0.647, 4.016, 11.003], [7.586, 9.566, 8.27], [0.325, 8.695, 6.4], [10.347, 1.604, 8.751], [0.586, 2.57, 6.125], [0.685, 5.283, 12.102], [6.732, 8.081, 6.265], [9.276, 9.538, 10.34], [4.512, 7.85, 10.035], [8.593, 10.009, 22.825], [5.094, 7.286, 23.024], [1.595, 8.76, 24.41], [4.738, 5.439, 18.907], [3.336, 2.364, 24.834], [10.341, 0.924, 23.304], [5.087, 4.757, 22.828], [10.341, 6.173, 23.311], [1.414, 8.179, 15.98], [5.096, 8.76, 24.414], [3.947, 4.158, 16.814], [9.155, 5.512, 16.554], [6.842, 0.922, 23.311], [1.576, 8.379, 20.392], [6.84, 2.362, 24.839], [1.744, 5.508, 16.84], [10.344, 10.055, 24.777], [1.592, 7.286, 23.022], [-0.102, 10.896, 21.262], [8.534, 3.23, 20.678], [1.591, 2.036, 23.018], [1.45, 4.575, 19.535], [8.588, 3.509, 24.415], [1.74, 2.969, 20.768], [6.782, 6.056, 21.071], [10.217, 6.299, 21.242], [8.568, 10.38, 20.662], [3.576, 8.666, 14.445], [1.588, 3.508, 24.411], [6.847, 10.056, 24.787], [8.934, 4.645, 19.372], [6.753, 3.99, 17.151], [3.344, 7.616, 24.834], [10.29, 3.05, 17.41], [3.076, 1.139, 21.194], [5.096, 1.706, 20.577], [0.112, 4.856, 17.915], [1.64, 10.302, 20.428], [10.34, 2.361, 24.835], [3.342, 6.173, 23.309], [8.593, 7.286, 23.023], [1.237, 8.333, 17.98], [5.165, 2.6, 16.596], [8.591, 2.039, 23.022], [10.229, 1.184, 17.975], [-0.136, 3.139, 21.33], [3.346, 10.058, 24.785], [10.345, 7.614, 24.838], [4.878, 10.338, 19.905], [8.569, 6.666, 20.062], [5.099, 10.007, 22.829], [5.092, 2.035, 23.025], [6.393, 3.474, 20.619], [8.595, 8.76, 24.412], [6.841, 6.171, 23.312], [8.706, 10.555, 14.851], [8.604, 10.17, 17.452], [3.341, 0.922, 23.308], [6.832, 4.804, 24.788], [1.598, 10.007, 22.824], [8.304, 8.577, 20.132], [5.088, 3.51, 24.413], [6.958, 0.981, 21.228], [-0.07, 6.871, 18.73], [1.602, 6.445, 20.508], [8.582, 4.759, 22.83], [6.846, 7.612, 24.839], [1.588, 4.757, 22.828], [5.241, 7.59, 14.441], [10.334, 4.804, 24.785], [3.337, 4.807, 24.786], [5.921, 9.581, 17.387], [6.169, 3.065, 12.936], [3.161, 5.821, 11.827], [2.752, 9.677, 18.364], [5.448, 4.661, 12.351], [2.625, 6.922, 18.723], [0.347, 0.696, 16.123], [7.348, 6.661, 18.294], [0.235, 9.864, 18.846], [6.805, 1.359, 16.185], [5.13, 1.895, 18.56], [1.116, 2.068, 13.723], [3.483, 6.062, 21.221], [6.646, 8.938, 15.077], [7.964, 3.337, 13.377], [4.287, 7.006, 16.547], [4.478, 10.468, 18.061], [1.329, 1.655, 19.318], [9.347, 4.604, 13.089], [8.78, 1.611, 19.461], [5.108, 4.992, 20.673], [8.645, 6.138, 13.033], [3.456, 5.786, 17.426], [3.256, 3.582, 13.297], [0.031, 0.59, 14.283], [3.991, 1.04, 16.512], [5.442, 2.816, 14.541], [7.433, 10.222, 16.115], [7.426, 5.604, 16.874], [3.843, 3.465, 20.716], [10.307, 4.47, 14.465]]}, "run_times": ["melt and quench of 2 cells with the learned potential PET-MAD, 64 runs (174 atoms): 3,138 to 5,772 s each on 4 vCPUs (AMD EPYC, Intel Xeon).", "r²SCAN relaxation, 128 runs (174 atoms): 139 to 947 s each on 16 vCPUs (AMD EPYC, Intel Xeon).", "HSE06 single point, 4 runs (174 atoms): 534 to 1,585 s each on 16 vCPUs (AMD EPYC, Intel Xeon)."]}